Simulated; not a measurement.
{"formula": "BaLa2Sb2", "space_group": "P4/mbm", "property": "Mössbauer parameters", "of": {"nucleus": "121Sb"}, "method": {"name": "r²SCAN+rVV10", "program": "dft", "known_error": "These runs use the DFT code's usual PAW data, as the ground state did."}, "notes": ["The parameters are for atoms at rest. Velocities are for the γ ray of 37.13 keV. The coupling is eQVzz, for the ground level's tabulated quadrupole moment Q of −543 mb (Stone, IAEA, INDC(NDS)-0833, 2021).", "The hyperfine field rests on the calculated magnetic order, leaves out its orbital and dipolar parts, and isn't given as a value. At Sb in Pd₂MnSb it was 15% too large (Phys. Rev. C 13, OSTI 7362589).", "Spin–orbit coupling is left out, which can move the gradients at and beside Sb. In our tests it moved some heavy elements' by next to nothing, and Bi's in Bi₂Se₃ by over half.", "The gradients are those of the magnetic state, whose order, uneven filling of the orbitals or slight distortion can give a site a gradient or an asymmetry that the structure's symmetry forbids.", "The remaining notes are on the crystal's structure and ground state.", "r²SCAN+rVV10 can give a metal moments that are too large, or that the real one lacks, and can choose the wrong order."], "structure": {"cell": {"a": 8.995, "c": 4.309}, "sites": [["Ba", "2a", 0, 0, 0], ["La", "4h", 0.1465, 0.6465, 0.5], ["Sb", "4g", 0.3505, 0.8505, 0]], "relaxed_in": "r²SCAN+rVV10", "starting_structure": "a calculated one from the Alexandria database"}, "values": {"sites": {"Sb": {"isomer_shift_mm_per_s": 1.16, "quadrupole_coupling_mm_per_s": 1.96, "Vzz_1e21_V_per_m2": -4.47, "asymmetry": 0.27, "Vzz_axis": "at right angles to c", "contact_hyperfine_field_T": null}}}, "ground_state": {"method": "r²SCAN+rVV10", "program": "dft", "energy_above_hull_meV_per_atom": 110, "magnetic_order": "antiferromagnetic"}, "notes_on_the_results": {"notes": ["At Sb the calculation gives a contact hyperfine field of zero.", "By Löwdin's projections in the DFT code, Sb's valence shell holds 1.52 s and 3.81 p electrons, of which the p orbital along the axis of Vzz holds 1.30 electrons, and the two across it 1.25 each on average. These counts move charge from anions to cations, so they compare only between sites with like neighbours, and to about 0.03 electron. In our tests an imbalance of under 0.2 electron followed the gradient poorly. In a few test crystals an s electron was worth about −19 mm/s of shift, and a p electron +1.", "The isomer shift is against InSb, from the density at the nucleus by a straight line that is fitted to the measured shifts of 16 sites. How well it ranks similar crystals hasn't been tested."]}, "run_times": {"this_property": ["r²SCAN+rVV10 single point with electric field gradients (20 atoms, 250 k-points, spin-polarised): 5.4 min on 16 vCPUs (Intel Xeon).", "r²SCAN+rVV10 single point with electric field gradients on a coarser k-mesh as a check (20 atoms, 128 k-points, spin-polarised): 2.8 min on 4 vCPUs (Intel Xeon).", "r²SCAN+rVV10 single point, 2 runs (20 atoms, 128 k-points, spin-polarised): 60 to 90 s each on 16 vCPUs.", "Together these used 2.3 vCPU-hours."]}}